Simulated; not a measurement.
{"formula": "TlAl(CO3)2", "space_group": "R-3", "property": "electric field gradients and quadrupole couplings", "method": {"name": "r²SCAN", "program": "dft", "known_error": "In our tests on 74 crystals, 83 quadrupole couplings of various elements lay typically 10% from the measured ones, and within 25% four times in five, though small ones can be far off."}, "notes": ["The gradients are for atoms at rest. Vzz is the tensor's principal value of largest size. A coupling is the size of eQVzz/h, for the isotope's tabulated quadrupole moment Q (Stone, IAEA, INDC(NDS)-0833, 2021).", "Spin–orbit coupling is left out, which can move the gradients at and beside Tl. In our tests it moved some heavy elements' by next to nothing, and Bi's in Bi₂Se₃ by over half.", "We haven't compared a gradient at Tl with measurement, so the known error doesn't cover it.", "The remaining notes are on the crystal's structure and ground state.", "The gap in r²SCAN is typically 20 to 30% too narrow, by our tests.", "With spin–orbit coupling a gap in r²SCAN is usually too narrow, so it needn't be nearer the real one than the gap without."], "caution": "Some of these results are doubtful; see the notes after them.", "values": {"sites": {"Tl": {"Vzz_1e21_V_per_m2": -13.0, "asymmetry": 0.0}, "Al": {"Vzz_1e21_V_per_m2": 0.45, "asymmetry": 0.0, "Vzz_axis": "along c", "isotope": "27Al", "quadrupole_coupling_size_MHz": 1.59, "highest_NQR_line_MHz": 0.478}, "C": {"Vzz_1e21_V_per_m2": 3.03, "asymmetry": 0.0}, "O": {"Vzz_1e21_V_per_m2": -13.0, "asymmetry": 0.99, "isotope": "17O", "quadrupole_coupling_size_MHz": 8.07, "highest_NQR_line_MHz": 2.14}}}, "structure": {"cell": {"a": 4.698, "c": 19.049}, "sites": [["Tl", "3a", 0, 0, 0], ["Al", "3b", 0, 0, 0.5], ["C", "6c", 0, 0, 0.222], ["O", "18f", 0.0342, 0.4315, 0.8908]], "relaxed_in": "r²SCAN", "starting_structure": "a calculated one, made by putting other elements into a structure from the Materials Project or the Crystallography Open Database and relaxing it with the learned potential PET-OMat"}, "ground_state": {"method": "r²SCAN", "program": "dft", "energy_above_hull_meV_per_atom": 0, "magnetic_order": "none"}, "notes_on_the_results": {"notes": ["By Löwdin's projections, Al's p orbital along the axis of Vzz holds 0.42 electrons, and the two across it 0.41 each on average. These counts move charge from anions to cations, so they compare only between sites with like neighbours, and to about 0.03 electron. In our tests an imbalance of under 0.2 electron followed the gradient poorly.", "Where the asymmetry is near 1, Vzz's sign and axis say little."]}, "run_times": {"this_property": ["r²SCAN single point with electric field gradients (10 atoms, 320 k-points): 12 s on 4 vCPUs (Intel Xeon).", "r²SCAN single point (10 atoms, 320 k-points): 13 s on 4 vCPUs (Intel Xeon).", "Together these used 1.7 vCPU-minutes."]}}